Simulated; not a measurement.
{"formula": "AgZnF6", "space_group": "R-3", "property": "magnetocrystalline anisotropy and orbital moments", "method": {"name": "r²SCAN with spin–orbit coupling, by second variation with a local stand-in for r²SCAN's exchange–correlation kernel in the spins' response", "program": "dft", "known_error": "Our tests hardly cover such a crystal, and so don't give its error."}, "notes": ["These values belong to the calculated collinear order, which may well not be the real one, and another order would have others.", "Orbital moments are means over a site's atoms, within atomic spheres, in second variation, and positive where parallel to the atom's spin.", "With 4d and 5d ions we have set three insulators against measurements, whose sizes are uncertain by a factor of two or three. For SrRu₂O₆ and NaOsO₃ r²SCAN gave the measured easy axis, but a smaller size, by up to about five times, or fifteen with canting left out. For (NH₄)₂ReF₆, with rubidium standing in for its ammonium, it gave about twice the size that a powder's susceptibility suggests, and the other sign.", "The finest k-mesh has 640 points, with 118 empty bands and a smearing of 0.05 eV.", "The anisotropy is for 0 K, and includes the dipolar energy. We haven't tested the orbital moments against measurements.", "The remaining notes are on the crystal's structure and ground state.", "r²SCAN can choose the wrong magnetic order, or give one to a crystal that really has none."], "caution": "Some of these results are doubtful; see the notes after them.", "structure": {"cell": {"a": 5.055, "c": 13.852}, "sites": [["Ag", "3a", 0, 0, 0], ["Zn", "3b", 0, 0, 0.5], ["F", "18f", 0, 0.3606, 0.2494]], "relaxed_in": "r²SCAN", "starting_structure": "a calculated one from the Alexandria database"}, "values": {"anisotropy_constant_MJ_per_m3": 0.33, "anisotropy_energy_meV_per_magnetic_atom": 0.21, "easy_axis": "[0.81 1 0.23]", "hard_axis": "[−0.32 1 −0.28]", "direction_is_clear_of_the_known_error": null, "orbital_moments_μB": {"spins along [0.81 1 0.23]": {"Ag": 0.01, "F": 0.001}, "spins along [1 0.23 −0.26]": {"Ag": 0.073, "F": -0.003}}}, "ground_state": {"method": "r²SCAN", "program": "dft", "energy_above_hull_meV_per_atom": 2, "magnetic_order": "antiferromagnetic"}, "notes_on_the_results": {"notes": ["In the calculated order, spins are opposed in 2/3 of the Ag–Ag pairs at 5.06 Å and in 2/3 at 5.46 Å. The real crystal's pattern can be another.", "These values may be far off, even in sign, since it is an insulator whose Ag has 4 of one spin's d orbitals, and 3 of the other's, over 80% full.", "Spin–orbit coupling is added to the collinear state by second variation. In r²SCAN the spin moments within atomic spheres are Ag ±0.40; F ±0.18 and ±0.03 μB. Without spin–orbit coupling, and on a rough k-mesh, the gap is about 0.3 eV.", "The easiest direction comes out as [0.81 1 0.23]. Spins along [1 0.23 −0.26] cost 0.209 meV per magnetic atom more, and along [−0.32 1 −0.28], the hardest, 0.264. The barrier between the first two is K = 0.327 MJ/m³. In our tests on insulators semilocal functionals have missed by as much as this K, so which direction is easiest is in some doubt. The order has less symmetry than the crystal, and this is for the domain whose spins are reversed by the shortest step along [110] and kept by that along b.", "In meV per magnetic atom, the energy along [1 0.23 −0.26] less that along [0.81 1 0.23] is made of +0.204 from spin–orbit coupling in second variation and +0.005 from the dipolar fields of every atom's moment, an anion's too (without a sample's shape). Half the change in each element's spin–orbit energy is Ag +0.227, Zn +0.003, F −0.012. That splits what two elements cause together equally between them, and would add up to the first part if second order were exact.", "The remaining notes are on the crystal's structure and ground state.", "In its magnetic order, a distortion strains the crystal by up to 2.1% and shifts atoms by up to 0.07 Å, which is averaged out in the structure that is given.", "Without a U, the gap in r²SCAN of a compound with moments on an open d shell can be several times too narrow."]}, "run_times": {"this_property": ["r²SCAN single point with force-theorem magnetic anisotropy, 2 runs (16 atoms, 80 k-points, spin-polarised): 40 s and 2.3 min (640-point k-mesh for the non-self-consistent bands) on 16 vCPUs (AMD EPYC).", "pymatgen, Ewald sums of magnetic dipoles: 1 s on 4 vCPUs (Intel Xeon).", "Together these used 47 vCPU-minutes."]}}